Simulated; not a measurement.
{"formula": "Rb2CeI4Br2", "space_group": "C2/m", "property": "Bader charges", "method": {"name": "r²SCAN+rVV10, with Bader's analysis of the density", "program": "our DFT code", "known_error": "In our tests on over 100 crystals, our DFT code's and VASP's mean charges of an element differed by 0.01 e in the median, and by about 0.3 e at most, in perchlorates, where our DFT code's match a calculation with all the electrons."}, "notes": ["A Bader charge is not an oxidation state: in a salt it's usually smaller, and in an alloy it also counts how the atoms share the space.", "Our own script averages the atoms' charges, and gives any maximum of the density on a bond between two like atoms of a non-metal or metalloid to those atoms.", "The values leave out spin–orbit coupling.", "The remaining notes are on the crystal's structure and ground state.", "r²SCAN leaves the 4f electron of trivalent Ce at the Fermi level, which can make an insulator a metal. A partly filled 4f shell has several states in r²SCAN, and a calculation can end in one that is up to 0.1 eV per atom above the lowest."], "caution": "The crystal's structure or ground state is in some doubt; see the notes after the results.", "structure": {"cell": {"a": 13.415, "b": 8.266, "c": 6.693, "beta": 97.9}, "sites": [["Rb", "4i", 0.3449, 0, 0.7208], ["Ce", "2a", 0, 0, 0], ["I", "8j", 0.104, 0.2597, 0.7871], ["Br", "4i", 0.157, 0, 0.3096]], "relaxed_in": "r²SCAN+rVV10", "starting_structure": "a calculated one from the Alexandria database"}, "values": {"mean_charges_e": {"Rb": 0.86, "Ce": 1.91, "I": -0.59, "Br": -0.63}, "mean_basin_volumes_Å3": {"Rb": 31.1, "Ce": 19.6, "I": 51.3, "Br": 40.3}}, "ground_state": {"method": "r²SCAN+rVV10", "program": "our DFT code", "energy_above_hull_meV_per_atom": 48, "magnetic_order": "none"}, "notes_on_the_results": {"notes": ["The remaining notes are on the crystal's structure and ground state.", "At its size, the gap in r²SCAN+rVV10 is typically 20 to 40% too narrow, by our tests, and can be under half the real one.", "Its Ce comes out tetravalent, with no moment, which is doubtful in a compound without N, O, F or Cl: in our tests Ce was trivalent in all 30 such compounds that had a gap and a measured structure, though most of their formulas ask for that. So the real crystal, if it exists, may have moments on Ce, and then a narrower gap or none, whatever the method's usual error."]}, "run_times": {"this_property": ["Our DFT code, r²SCAN+rVV10 single point with Bader charges (9 atoms, 120 k-points): 25 s on 16 vCPUs (Intel Xeon)."]}}